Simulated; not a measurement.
{"molecule": "AsH2I", "what": "The cross section and rate for the ionisation of iodoarsine by electrons, with its polarisability, in the gas", "formula": "H2AsI", "about": "Each species is calculated as one molecule in vacuum, in its lowest form found. Molecules are chosen to fill series, and some have never been made.", "series": ["The ions of MH2I, in the gas", "The ions of AsH2X, in the gas", "The ions of AsHₙI, in the gas", "The ions of AsH₃₋ₙIₙ, in the gas"], "method": {"structure": "The lowest form found of the neutral, a singlet, from starts that the learned potential OrbMol-v2 proposed. It was relaxed in ωB97X-D3(BJ), in PySCF.", "cross_section": "The binary-encounter-Bethe (BEB) model of Kim and Rudd (Phys. Rev. A 50, 3954), a formula with no fitted constant, on the binding and kinetic energies of Hartree–Fock orbitals from PySCF 2.15.1. Those are in def2-TZVP. The level with the largest share (93%) of the orbital that ωB97X-D3(BJ)'s ion lacks is moved to ωB97M-V's vertical ionisation energy, as is any that lies above that, and the others keep Hartree–Fock's energies, which are often too deep. The rates depend strongly on those levels, so they're rougher than the peak. It's the total over all the ions that a collision gives, but leaves out excitation followed by autoionisation. Orbitals of like energies are listed together. Atoms beyond Ne have that basis uncontracted, and SBKJC core potentials, after Huo and Kim (Chem. Phys. Lett. 319, 576). Ionisation from those cores is left out.", "on_G₀W₀'s_levels": "The same sum, on ωB97X-D3(BJ)'s orbitals in that basis, with their binding energies from PySCF's G₀W₀ (density-fitted, by analytic continuation), and with no level moved. Each estimates a band of the photoelectron spectrum, without spin–orbit coupling, though beyond about 20 eV a real band often breaks up into satellites. Levels that DFT puts deeper than 40 eV only keep DFT's energies, and are marked so. A level's make-up is Löwdin's, in the free atoms' orbitals.", "dipole_and_polarisability": "ωB97M-V without its VV10 term, in PySCF, with all electrons in x2c-TZVPPall and diffuse functions. The polarisability is the electronic part alone, from the dipole in small static fields."}, "checks_against_measurements": ["On 13 measured peak cross sections of main-group molecules (etchants, CO2 and halides of Si, Ga, Ge and Sn), BEB on Hartree–Fock's levels is off by a mean of 1.54 Å² (20.6%), and it misses the limits that were set beforehand (20% in values, 50% in their differences, and 85% of those with the right sign). Its mean signed error is -9.8%, and its largest is 3.71 Å². Its differences between related molecules are 38% off, and 10 of the 11 that are clearly not zero have the right sign. On those 13, BEB on G₀W₀'s levels is off by 22.7%, and misses the limits too. On 7 more (alcohols, oxides of nitrogen and C2H2), which are too few to judge, the two are off by 12.5% and 20.6%, or 16.1% and 19.5% with a rough value for SiMe4.", "The rates, and the cross sections away from the peak, aren't checked.", "On 240 measured photoelectron bands up to 20 eV, of 50 small closed-shell molecules with no metal (matched in order), G₀W₀ is off by a mean of 0.24 eV (1.6%) and at most 1.0 eV, which passes the limit of 3% that was set beforehand. On 58 measured first bands of closed shells, many with heavy atoms, G₀W₀ is off by a mean of 0.15 eV (1.3%) and at most 0.5 eV, which passes the limit of 3% that was set beforehand. Radicals' aren't checked.", "On 16 measured polarisabilities (of hydrides, halides, three metallocenes and OsO4), ωB97M-V is off by a mean of 0.31 Å³ (3.6%), which passes the limit of 6% that was set beforehand, as do its trends. It had no case like this one, so this counts as unchecked."], "vertical_ionisation_energy_eV": {"ωB97M-V": 9.26, "PBE0-D3(BJ)": 9.18, "r²SCAN-D4": 9.14, "B2GP-PLYP-D3(BJ)": 9.22, "CCSD(T)": 9.27}, "Hartree–Fock_orbitals_[binding_eV,kinetic_eV,electrons]": [[9.6, 14.2, 2, "moved to the ionisation energy"], [10.1, 13.5, 2], [11.2, 12.8, 2], [12.9, 13.4, 2], [14.3, 14.4, 2], [21.9, 11.4, 2], [25.2, 8.8, 2]], "BEB_cross_section_Å²": {"10 eV": 0.179, "12 eV": 1.18, "15 eV": 3.05, "20 eV": 5.72, "30 eV": 8.64, "50 eV": 10.2, "70 eV": 10.0, "100 eV": 9.1, "200 eV": 6.56, "500 eV": 3.57, "1000 eV": 2.1}, "its_peak": {"eV": 54, "Å²": 10.2}, "BEB_rate_coefficient_for_Maxwellian_electrons_m³_per_s": {"kT = 2 eV": {"value": 5.5e-16, "with_the_methods'_highest_and_lowest_ionisation_energies": [5.5e-16, 5.8e-16]}, "kT = 3 eV": {"value": 3.9e-15, "with_the_methods'_highest_and_lowest_ionisation_energies": [3.9e-15, 4e-15]}, "kT = 5 eV": {"value": 2.1e-14, "with_the_methods'_highest_and_lowest_ionisation_energies": [2.1e-14, 2.2e-14]}, "kT = 10 eV": {"value": 9.2e-14, "with_the_methods'_highest_and_lowest_ionisation_energies": [9.2e-14, 9.3e-14]}}, "on_G₀W₀'s_levels": {"G₀W₀_levels_[binding_eV,kinetic_eV,electrons,make-up]": [[9.4, 14.5, 2, "71% I 5p"], [9.8, 13.8, 2, "94% I 5p"], [11.0, 12.8, 2, "49% I 5p, 41% As 4p"], [12.5, 13.6, 2, "40% As 4p, 36% I 5p"], [13.6, 14.4, 2, "48% H 1s, 45% As 4p"], [19.6, 11.6, 2, "38% As 4s, 36% I 5s"], [22.1, 9.0, 2, "56% I 5s, 28% As 4s"]], "BEB_cross_section_Å²": {"10 eV": 0.17, "12 eV": 1.23, "15 eV": 3.26, "20 eV": 6.01, "30 eV": 9.18, "50 eV": 10.8, "70 eV": 10.5, "100 eV": 9.56, "200 eV": 6.86, "500 eV": 3.72, "1000 eV": 2.18}, "its_peak": {"eV": 54, "Å²": 10.8}, "BEB_rate_coefficient_for_Maxwellian_electrons_m³_per_s": {"kT = 2 eV": 5.8e-16, "kT = 3 eV": 4.1e-15, "kT = 5 eV": 2.3e-14, "kT = 10 eV": 9.8e-14}, "agreement": "Its first level, at 9.42 eV, is within 1% of ωB97M-V's vertical ionisation energy without its spin–orbit shift. Its peak is 6% above that on Hartree–Fock's levels, and its rate at kT = 3 eV is 5% above theirs."}, "in_ωB97M-V": {"dipole_moment_D": 1.64, "mean_polarisability_Å³": 10.3}, "atoms_in_ωB97X-D3(BJ)_Å": "As 0.000 0.000 0.000; H 1.314 -0.696 -0.297; H 0.707 1.292 0.363; I -0.141 -0.830 2.379", "run_times": ["ωB97X-D3(BJ) relaxations of a neutral species, with its vibrations, and its single points in four functionals and with spin–orbit coupling, and its ions at that structure, its Hartree–Fock orbitals and its dipole in small fields, in PySCF (4 atoms): 149 s on 4 vCPUs (AMD EPYC).", "ωB97X-D3(BJ) single points of a neutral and its cation, with the neutral's Hartree–Fock orbitals and G0W0 levels, in PySCF (4 atoms): 20 s on 4 vCPUs (AMD EPYC)."]}